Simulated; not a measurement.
{"formula": "Pd3VTe8", "space_group": "C2/m", "property": "one free layer's structure and bands, and the energy to peel it off the crystal", "method": {"name": "r²SCAN+rVV10", "program": "dft", "known_error": "Layers with moments or a Hubbard U are all but untested against measurement, and in our tests of r²SCAN+rVV10 on others its exfoliation energies lay within the wide scatter of measurements for three crystals and 35% under the one measurement for a fourth, and of gapless layers only graphene has been compared, whose work function it put 0.3 eV too low."}, "notes": ["Energies are for each Å² that the layer has in the crystal.", "The layer's values leave out spin–orbit coupling.", "The free layer keeps the order of spins that it has within the crystal, though the crystal as a whole is antiferromagnetic, and no other was tried.", "r²SCAN can give a metal moments that the real one lacks, so the layer's may be false, and so may the bands that it has with them.", "The shortest contact between the crystal's layers is Te–Te.", "The layer was relaxed with about 14 Å of vacuum between its images, keeping its symmetry, and wasn't tested for distortions or unstable vibrations. Its cell is converged to about 0.3% by its stress, with any steps made between relaxations in fixed cells.", "The space group and the ground state are the bulk crystal's, as are the sizes of the errors in the later notes, though their warnings about the method hold for the layer too.", "The remaining notes are on the crystal's structure and ground state.", "r²SCAN+rVV10 can give a metal moments that are too large, or that the real one lacks, and can choose the wrong order."], "caution": "Some of these results are doubtful; see the notes after them.", "structure": {"free_layer": {"layer_group_in_its_standard_setting": "p-3m1", "cell": {"a": 7.698, "b": 7.698, "gamma": 120.0}, "columns": ["element", "x", "y", "height_Å", "moment_within_its_sphere_μB"], "atoms": [["Pd", 0.0, 0.5, 0.0, 0.04], ["Pd", 0.5, 0.0, 0.0, 0.04], ["Pd", 0.5, 0.5, 0.0, 0.04], ["V", 0.0, 0.0, 0.0, 1.81], ["Te", 0.168, 0.3361, -1.543, -0.04], ["Te", 0.168, 0.832, -1.543, -0.04], ["Te", 0.6639, 0.832, -1.543, -0.04], ["Te", 0.6667, 0.3333, -1.465, 0.01], ["Te", 0.3333, 0.6667, 1.465, 0.01], ["Te", 0.3361, 0.168, 1.543, -0.04], ["Te", 0.832, 0.168, 1.543, -0.04], ["Te", 0.832, 0.6639, 1.543, -0.04]], "relaxed_in": "r²SCAN+rVV10"}, "bulk_crystal": {"cell": {"a": 10.808, "b": 8.044, "c": 8.786, "beta": 128.01}, "sites": [["Pd", "2a", 0, 0, 0], ["Pd", "4f", 0.25, 0.25, 0.5], ["V", "2b", 0, 0.5, 0], ["Te", "4i", 0.2045, 0, 0.6639], ["Te", "4i", 0.2942, 0, 0.3341], ["Te", "8j", 0.053, 0.2501, 0.8366]], "relaxed_in": "r²SCAN+rVV10", "starting_structure": "a calculated one from the Alexandria database"}}, "values": {"exfoliation_energy_meV_per_Å2": 34.7, "exfoliation_energy_meV_per_atom": 161, "exfoliation_energy_from_a_better_stacking_meV_per_Å2": 35.3, "layer_band_gap_eV": 0.0, "layer_states_at_fermi_level_per_eV_per_atom": 0.49, "layer_work_function_eV": 4.9, "layer_magnetic_order": "ferromagnetic", "layer_net_moment_μB_per_formula_unit": 1.78, "layer_thickness_between_outermost_nuclei_Å": 3.09, "layer_strain_when_freed_percent": {"least": -4.3, "greatest": -3.7}, "layer_spacing_in_the_crystal_Å": 5.4, "shortest_contact_between_layers_Å": 3.36}, "ground_state": {"method": "r²SCAN+rVV10", "program": "dft", "energy_above_hull_meV_per_atom": 51, "magnetic_order": "antiferromagnetic"}, "notes_on_the_results": {"notes": ["By an estimate from runs of rigid layers, the crystal would gain 0.6 meV/Å² by sliding its layers to another stacking."]}, "run_times": {"this_property": ["r²SCAN+rVV10 single point, 13 runs (spin-polarised): from 28 s (12 atoms, 64 k-points, cell with vacuum) to 13 min (24 atoms, 294 k-points) on 16 vCPUs, summing to 63 min.", "r²SCAN+rVV10 relaxation in a fixed cell, 8 runs (12 atoms, 49 k-points, spin-polarised, cell with vacuum): from 18 s (4 steps) to 62 s (5 steps) on 16 vCPUs, summing to 6.3 min.", "r²SCAN+rVV10 single point with band energies, 3 runs (12 atoms, 64 k-points, spin-polarised, cell with vacuum): from 22 s (bands at 11 k-points) to 63 s (bands at 51 k-points) on 16 vCPUs (Intel Xeon), summing to 2.1 min.", "Together these used 19 vCPU-hours."]}}